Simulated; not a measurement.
{"film": "amorphous In–Ga–Zn oxide (In:Ga:Zn = 3:1:1)", "defect": "one or two trapped holes", "series": "Trapped holes in amorphous In–Ga–Zn oxide (In:Ga:Zn = 3:1:1), from site to site", "method": "Plane-wave PAW DFT in our DFT code, at the one k-point (¼, ¼, ¼) and at the film's own fixed lattice. r²SCAN found the structures, with the middle of a smooth cutoff at 330 eV in the searches and then at 540 eV. HSE06, DD-PBE0 and HISS are single points at those structures, at 510 eV. DD-PBE0 has 1/ε∞ = 0.26 of exact exchange, by the film's calculated ε∞, and HISS is a double range-separated hybrid. An even number of electrons was relaxed without spin, and then tested for a lower magnetic state in r²SCAN, but not in the hybrids. \"HSE06, relaxed\" is no single point, but has each structure converged again in HSE06. At each charge DFT relaxed starting structures about the site. Where a first round of those gave a form of the wanted sort, with an even number of electrons, a learned potential proposed more. The lowest form of that sort was taken, which needn't be the lowest in the cell. Where hops were searched, it then settled, step by step, into any lower minimum that it reaches with its charge kept, either over less than 0.2 eV or, if that minimum is no hop away, by a way no higher than its lowest hop. The film wasn't annealed about it. No atom comes or goes, and charge 0 is the perfect film. At +2 two O are bonded, as a peroxide. The first starts lay within about 3.5 Å of the chosen O, and were followed wherever they relaxed to. At +1 one hole is trapped, within 4.2 Å of the chosen O, and may lie on other atoms. A single hole counts as trapped if two atoms have at least 0.45 of its spin in r²SCAN, by Hirshfeld's moments. r²SCAN tends to spread a hole, and to distort the film too little about it. It may find none where a hybrid would, and the hybrids' single points may bind one too weakly. That, or a missed form, would make the correlation energy U too low. So a hole was also relaxed in HSE06 directly, with the metals pushed back from one O near the defect, and the spin set there. It began from r²SCAN's lowest minimum, or from the form with no hole, and r²SCAN's starts may include its result. In \"HSE06, relaxed\", levels and comparisons between sites take the lower of the two forms, unless that hole went over 4.2 Å away. Where it's over 0.1 eV the lower, those comparisons leave out the other methods' values that involve this charge, as a film's means always do. They leave out those values in every method where HSE06's hole didn't stay at the defect, and r²SCAN's lies over 0.2 eV above one that spread or went elsewhere. A formation energy has the Fermi level at the same method's conduction edge and has Kumagai and Oba's correction for a charge's images. A level (q/q′) is the Fermi level at which those charges' lowest forms tie. Unless they say otherwise, levels are counted from the same method's conduction edge in the perfect cell, with its atoms at rest, so a positive one is in the band. The valence edge is that cell's highest filled level, and a level under it means that the holes would rather be in the band. Two charges' forms may lie at different places, and what is calculated from both then includes the energy of that move. The edges are from a 2×2×2 mesh through Γ. Electrons that spread over more than a quarter of the atoms are the band's, and give no value. Atoms' charges and spins, lengths and harmonic wavenumbers are r²SCAN's, the last with all but the defect's own atoms held. A free energy adds the ideal gases, those atoms' modes and an O₂'s spin states, less the chosen O's three modes for each O of the film that those atoms include or replace, and no other change in the film's vibrations or edges. To see whether the glass itself had relaxed, each of r²SCAN's forms was undone and relaxed, which can miss a gain. A form one hop away wasn't, and may include one. It's the end of a hop that was recorded, and others may end lower. In, Ga and Zn count as bonded to O, F or N within 2.65, 2.35 and 2.5 Å, and to Cl within 0.35 more. Two anions are bonded within 2.1 Å, or 2.3 with Cl. A metal's count of O leaves out an added O₂. Its bond to O is broken or made if it passes that length by 0.15 Å on both sides. Coordinates are in Å from the middle of the defect's anions, or from the O that has most of a lone hole, as are a form's distances to the chosen site and to other forms. The film's change leaves out any atom that is added or taken out, with its bonds.", "film's_making": "The film is modelled by 8 cubic, periodic and stoichiometric cells of 168 atoms, with no surface and no hydrogen of their own. A learned potential cooled each from a melt, at 10 K/ps from 1,900 to 700 K, at no pressure. r²SCAN relaxed the cells to zero pressure, though a cube keeps a shear stress of about 1 GPa, and aged them: it put a vacancy (neutral, and +2) or a proton at each O, or a hydride beside each metal atom, relaxed, undid that and relaxed again, and kept any form that was over 0.04 eV lower with no O–O or metal–metal bond. A wider search can still find lower ones. A sputtered or ALD film isn't made so, and its structure may differ.", "known_errors": "At 30 sites of ten such defects in three compositions, r²SCAN's search was repeated with up to twice the starts and other random shakes. Of their 55 forms, 51 kept their energy within 0.05 eV. The other four differed by 0.3 to 0.5 eV (20 to 35% of r²SCAN's mean gap), two each way, so a search can miss a lower form. In cells four times as large, relaxed again in r²SCAN at the lower cutoff and with no new search, 55 formation energies moved by 0.13 eV, and 39 levels by 0.12 (root mean squares; both about 9% of that gap). Those of charged added O, of two holes and of two trapped electrons moved by up to 0.5. One lone hole spread further there. At the same structures, 16 r²SCAN levels differed in VASP by 0.04 eV, and 47 formation energies by 0.08 (root mean squares; 3 and 6% of that gap). From each method's conduction edge, 27 two-electron levels of added O, and of N, F or Cl in an O's place, lay on average 0.60 eV higher in r²SCAN than in the RPA with G₀W₀'s edge, and 0.42 higher in HSE06 (20 and 14% of G₀W₀'s gap). DD-PBE0's and HISS's differed from the RPA's by 2 and 4% of it (root mean squares).", "lab_check": "No energy or level of this defect in an amorphous film was compared with a measurement, so those and their trends with composition are unchecked. We found no sound measured energy of a peroxide of In, Ga or Zn. In crystals, the enthalpies of making Li₂O₂, SrO₂ and BaO₂ from their metals' oxides and O₂ were compared with measured ones, at 298 K and with r²SCAN's harmonic modes. HSE06's were too high by 0.29 eV for each added O (a root mean square; 49% of their size), which misses our bar of 0.2 eV, DD-PBE0's by 49%, HISS's by 41% and r²SCAN's by 27%. HSE06's changes between metals were off by 17% of the measured changes, within our bar of 50%. In crystalline β-Ga₂O₃ a spin resonance is put down to a hole that traps itself on one O, though that is disputed. r²SCAN's search found none there, which is a miss. HSE06's direct relaxation was added after that, and so doesn't count, but traps one, with its level 0.14 eV (3% of the gap) over the valence edge. HSE06's gap of amorphous InGaZnO₄ is 21% under measured ones, and DD-PBE0's and HISS's are 8 to 9% over.", "cell": {"atoms": "In42 Ga14 Zn14 O98", "side_Å": 13.07, "film's_density_g/cm³": 6.27}, "site": "cell 5, site 137, an O that was chosen for having the largest share of its cell's highest filled level in r²SCAN", "that_O_in_the_perfect_film": {"its_metals_(and_how_many_O_each_has)": "Zn at 1.93 Å (4 O), In at 2.15 Å (5 O), In at 2.22 Å (6 O), In at 2.26 Å (6 O)", "Bader_charge_e": -1.3, "electron's_potential_energy_over_the_mean_at_O_eV": 0.31, "atoms_within_3.5_Å_of_it_xyz": "O 0.00 0.00 0.00; Zn 1.59 -0.58 -0.92; In -1.24 -1.74 0.29; In 0.73 -0.04 2.10; In -1.54 1.64 0.24; O -2.65 -0.15 0.22; O 2.42 -0.78 0.89; O -0.47 -1.72 2.22; O -0.80 1.45 2.32; O -0.87 2.21 -1.72; O 1.72 1.00 -2.30; In 1.09 2.71 -1.10; O -0.15 3.38 0.61; O -0.45 -0.38 -3.44"}, "cell's_gap_eV": {"r²SCAN": 1.24, "HSE06": 2.33, "DD-PBE0": 3.11, "HISS": 3.23, "HSE06, relaxed": 2.39}, "calculated_static_permittivity_in_the_correction": 13.9, "charges": [{"charge": "+2", "starting_structures": "53", "it_is": "a peroxide ion", "bonds": ["O–O at 1.487 Å"], "its_anions": [{"atom": "O", "its_metals_(and_how_many_O_each_has)": "In at 2.21 Å (5 O), In at 2.30 Å (6 O), In at 2.35 Å (6 O)", "Bader_charge_e": -0.72}, {"atom": "O", "its_metals_(and_how_many_O_each_has)": "Zn at 1.96 Å (4 O), In at 2.15 Å (5 O)", "Bader_charge_e": -0.68}], "from_the_chosen_site_Å": 0.3, "film's_change": {"furthest_move": "O by 2.32 Å", "move_over_0.5_Å": "2 O, 1 In and 1 Zn", "bonds_broken": "2 In–O, 1 Ga–O and 2 Zn–O", "bonds_made": "2 In–O and 1 Zn–O"}, "atoms_within_3.5_Å_xyz": "O 0.02 0.60 0.44; O -0.02 -0.60 -0.44; Zn 1.87 -0.95 -0.80; In 0.88 -0.28 2.28; In -1.34 -2.04 0.46; In -1.96 1.63 -0.10; O -2.60 -0.33 0.44; In 1.11 2.29 -0.79; O -0.76 2.10 -1.73; O 2.46 -0.96 1.04; O 1.82 0.69 -2.09; O -0.46 -1.76 2.32; O -0.45 3.10 1.06; O -0.38 -0.57 -3.41", "its_own_atoms'_wavenumbers_cm⁻¹": [850, 561, 464, 346, 307, 227], "formation_energy_eV": {"r²SCAN": 2.53, "HSE06": 2.79, "DD-PBE0": 3.48, "HISS": 3.6, "HSE06, relaxed": 2.82}, "of_which_the_images'_correction_in_r²SCAN_eV": 0.41}, {"charge": "+1", "starting_structures": "11", "atoms_with_at_least_0.1_of_the_hole's_spin": [{"atom": "O", "its_metals_(and_how_many_O_each_has)": "Zn at 1.95 Å (4 O), In at 2.22 Å (5 O), In at 2.24 Å (6 O), In at 2.27 Å (6 O)", "Bader_charge_e": -1.16, "spin": 0.26}, {"atom": "O", "its_metals_(and_how_many_O_each_has)": "Zn at 1.89 Å (4 O), In at 2.17 Å (5 O), In at 2.25 Å (6 O), In at 2.46 Å (6 O)", "Bader_charge_e": -1.16, "spin": 0.25, "from_the_first_Å": 2.58}, {"atom": "O", "its_metals_(and_how_many_O_each_has)": "Zn at 1.94 Å (4 O), In at 2.06 Å (5 O), In at 2.16 Å (6 O)", "Bader_charge_e": -1.21, "spin": 0.12, "from_the_first_Å": 2.64}], "from_the_chosen_site_Å": 2.63, "film's_change": {"furthest_move": "O by 0.71 Å", "move_over_0.5_Å": "1 O", "bonds_broken": "1 In–O", "bonds_made": "1 Zn–O"}, "atoms_within_3.5_Å_xyz": "O 0.00 0.00 0.00; Zn -0.79 0.18 -1.78; In 1.26 -1.64 0.83; In 1.36 1.75 0.30; In -1.69 0.74 1.33; O -2.33 0.73 -0.83; O 2.31 0.08 1.27; O -0.33 2.34 1.68; O -0.37 -2.93 0.97; O 2.55 1.14 -1.54; O -0.75 -0.17 3.12; O 2.17 -2.20 -0.97; O -0.07 -0.92 -3.12; O -2.86 -0.95 1.39; O 0.68 3.12 -1.15", "formation_energy_eV": {"r²SCAN": 1.31, "HSE06": 1.98, "DD-PBE0": 2.37, "HISS": 2.69, "HSE06, relaxed": 1.91}, "of_which_the_images'_correction_in_r²SCAN_eV": 0.09, "the_hole_as_it_relaxed_in_HSE06_directly,_with_that_method's_lengths_and_spins": {"atoms_with_at_least_0.1_of_the_hole's_spin": [{"atom": "O", "its_metals_(and_how_many_O_each_has)": "Zn at 1.91 Å (4 O), In at 2.17 Å (5 O), In at 2.28 Å (6 O)", "spin": 0.51}, {"atom": "O", "its_metals_(and_how_many_O_each_has)": "Zn at 1.96 Å (4 O), In at 2.24 Å (6 O), In at 2.25 Å (6 O), In at 2.28 Å (5 O)", "spin": 0.33, "from_the_first_Å": 2.4}], "from_the_chosen_site_Å": 0.2, "from_the_other_charges'_forms_Å": {"+2": 0.5}, "film's_change": {"furthest_move": "O by 0.64 Å", "move_over_0.5_Å": "1 O and 1 Zn", "bonds_broken": "1 In–O", "bonds_made": "1 Zn–O"}, "formation_energy_eV": {"HSE06, relaxed": 1.91}}}], "between_the_charges'_forms_in_r²SCAN_Å": {"+2 and +1": 2.8}, "levels_from_the_conduction_edge_eV": {"(+2/0)": {"r²SCAN": -1.26, "HSE06": -1.4, "DD-PBE0": -1.74, "HISS": -1.8, "HSE06, relaxed": -1.41}, "(+2/+1)": {"r²SCAN": -1.21, "HSE06": -0.81, "DD-PBE0": -1.11, "HISS": -0.91, "HSE06, relaxed": -0.92}, "(+1/0)": {"r²SCAN": -1.31, "HSE06": -1.98, "DD-PBE0": -2.37, "HISS": -2.69, "HSE06, relaxed": -1.91}}, "those_levels_over_the_valence_edge_eV": {"(+2/0)": {"r²SCAN": -0.02, "HSE06": 0.93, "DD-PBE0": 1.37, "HISS": 1.43, "HSE06, relaxed": 0.97}, "(+2/+1)": {"r²SCAN": 0.03, "HSE06": 1.52, "DD-PBE0": 2.01, "HISS": 2.32, "HSE06, relaxed": 1.47}, "(+1/0)": {"r²SCAN": -0.07, "HSE06": 0.34, "DD-PBE0": 0.74, "HISS": 0.54, "HSE06, relaxed": 0.48}}, "correlation_energy_U,_the_second_electron's_level_less_the_first's_eV": {"r²SCAN": -0.1, "HSE06": -1.18, "DD-PBE0": -1.27, "HISS": -1.78, "HSE06, relaxed": -0.99}, "notes": ["At charge +1, the film doesn't go back once the defect is undone, but in r²SCAN stays 0.06 eV over where it began.", "In r²SCAN the level (+2/0) is under the valence edge, so that charge's holes would rather be in the band.", "In r²SCAN the level (+1/0) is under the valence edge, so that charge's holes would rather be in the band."], "note_on_the_runs": "A run of rough relaxations has up to four, with the time of all and the steps of the longest.", "run_times": ["rough r²SCAN relaxations of a search, in our DFT code, 34 runs (168 atoms): 129 to 1,782 s each on 4 vCPUs (AMD EPYC, Intel Xeon).", "relaxations with a learned potential, and not DFT (168 atoms): 6 s on one shared H100.", "r²SCAN relaxation and single point, in our DFT code, 4 runs (168 atoms): 178 to 459 s each on 8 vCPUs (AMD EPYC, Intel Xeon).", "single points in HSE06, DD-PBE0, HISS, with the search for lower states, in our DFT code, 2 runs (168 atoms): 45 to 185 s each on one H100.", "HSE06 relaxation and single point, in our DFT code, 3 runs (168 atoms): 22 to 59 s each on one H100.", "r²SCAN force constants by finite differences, in our DFT code, 2 runs (168 atoms): 157 to 340 s each on 8 vCPUs (AMD EPYC).", "rough r²SCAN relaxations of a search, in our DFT code (168 atoms): 42 s on 8 vCPUs (AMD EPYC).", "single points in HSE06, DD-PBE0, HISS, with the search for lower states, in our DFT code (168 atoms): 41 s on one H200.", "HSE06 relaxation and single point, in our DFT code (168 atoms): 20 s on one H200.", "single points in r²SCAN, HSE06, DD-PBE0, HISS, with the search for lower states, in our DFT code (168 atoms): 120 s on one H200.", "single points in HSE06, with the search for lower states, in our DFT code (168 atoms): 38 s on one H200."]}